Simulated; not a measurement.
{"formula": "MgGa4Al4", "space_group": "I4/mmm", "property": "orbital make-up of the electronic states", "method": {"name": "r²SCAN, with Löwdin's projections of the states", "program": "our DFT code", "known_error": "In our tests on 61 crystals, our DFT code and VASP agreed within 0.05 eV on a centre and 1 point on a share nine times in ten, but another choice of orbitals often changes a share by 10 to 60% of itself, and typically moves a centre by 0.1 eV, or by 0.3 for an early metal's d and 0.7 for a metal's p."}, "notes": ["Our DFT code projects the states on free atoms' orbitals, made orthogonal by Löwdin's method, and our own script averages over energy, so counts and shares are approximate.", "A shell's centre is the mean energy of the middle 80% of its filled states, over all its element's atoms, and its marks are the means around their 10% and 90% points. Its count includes its share of the bonds, so a formally empty shell has one too.", "Energies are from the Fermi level, and states are counted down to −17 eV. A shell may have gaps between its marks, so its centre is a mean and needn't be a level. Weight in a distant band can pull a mark far out, and the centre too.", "Densities of states are of both spins, and are converged to about 5%, except beside narrow peaks and in dips. Those at the Fermi level are averaged over about 0.1 eV, so beside a steep edge they take in its tail.", "The rest of the states lies in shells that aren't named, such as most elements' outer s, or in no orbital, as between the atoms. Most metals' empty p shells aren't projected on, so their neighbours' counts and shares take in part of that weight."], "structure": {"cell": {"a": 8.445, "c": 4.303}, "sites": [["Mg", "2a", 0, 0, 0], ["Ga", "8i", 0.3313, 0, 0], ["Al", "8h", 0.3306, 0.3306, 0]], "relaxed_in": "r²SCAN", "starting_structure": "a calculated one from the Alexandria database"}, "values": {"filled_shells": {"Ga 4s": {"electrons_per_atom": 1.2, "centre_eV": -5.63, "lower_mark_eV": -10.3, "upper_mark_eV": -1.1}, "Ga 4p": {"electrons_per_atom": 2.0, "centre_eV": -4.31, "lower_mark_eV": -9.1, "upper_mark_eV": -0.8}, "Al 3p": {"electrons_per_atom": 2.1, "centre_eV": -4.4, "lower_mark_eV": -9.1, "upper_mark_eV": -0.8}}, "states_at_the_fermi_level_per_eV_per_atom": 0.36, "mean_states_per_eV_per_atom_in_ranges_from_the_fermi_level": {"−1.5 to 0 eV": 0.34, "−0.3 to 0 eV": 0.34, "0 to 0.3 eV": 0.36, "0 to 1.5 eV": 0.38}, "shares_at_the_fermi_level_percent": {"Ga 4p": 32, "Al 3p": 32, "Ga 4s": 14, "the rest": 22}, "states_at_the_fermi_level_per_eV_per_atom_of_its_element": {"Ga 4s": 0.12, "Ga 4p": 0.26, "Al 3p": 0.26}}, "ground_state": {"method": "r²SCAN", "program": "our DFT code", "energy_above_hull_meV_per_atom": 116, "magnetic_order": "none"}, "notes_on_the_results": {"notes": ["Within 1.5 eV of the Fermi level the density of states, per eV and atom and averaged over about 0.1 eV, is highest (0.42) at +0.95 eV. Within 1.5 eV of the Fermi level it is lowest (0.32) at −1.45 eV."]}, "run_times": {"this_property": ["Our DFT code, r²SCAN single point with density of states (9 atoms, 9×9×9 k-mesh, 17×17×17 k-mesh for the density of states): 19 s on 16 vCPUs (Intel Xeon)."]}}